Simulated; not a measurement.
{"formula": "CuRhTe4", "space_group": "P2/m", "property": "band gap", "method": {"name": "HSE06, without phonons or spin–orbit coupling, but for the values that name the coupling", "program": "dft", "known_error": "In our tests HSE06 closed several narrow gaps, of up to 0.3 eV, and an optical one of 0.75 eV. A zero can also be false where the real crystal has a lower symmetry."}, "notes": ["The calculation keeps the crystal's symmetry, so it could miss a gap that needs orbitals or charges to order, or atoms to pair."], "structure": {"cell": {"a": 5.322, "b": 3.961, "c": 7.075, "beta": 89.01}, "sites": [["Cu", "1a", 0, 0, 0], ["Rh", "1f", 0, 0.5, 0.5], ["Te", "2m", 0.284, 0, 0.6274], ["Te", "2n", 0.2204, 0.5, 0.1622]], "relaxed_in": "r²SCAN+rVV10", "starting_structure": "a calculated one from the Alexandria database"}, "values": {"band_gap_eV": 0.0, "band_gap_with_spin_orbit_eV": 0.0}, "ground_state": {"method": "r²SCAN+rVV10", "program": "dft", "energy_above_hull_meV_per_atom": 9, "band_gap_eV": 0.0, "band_gap_with_spin_orbit_eV": 0.0, "magnetic_order": "none"}, "notes_on_the_results": {"notes": ["When HSE06 is made self-consistent with spin–orbit coupling, there is still no gap."]}, "run_times": {"this_property": ["HSE06 single point with band energies (6 atoms, 96 k-points, bands at 10 k-points): 24 s on 16 vCPUs (AMD EPYC).", "HSE06 single point (6 atoms, 96 k-points): 16 s on 16 vCPUs (AMD EPYC).", "r²SCAN+SOC single point with band energies (6 atoms, 180 k-points, with a search for the band edges over many further k-points): 14 s on 16 vCPUs (AMD EPYC).", "HSE06+SOC single point with band energies (6 atoms, 96 k-points, bands at 3 k-points): 2.8 min on 16 vCPUs (AMD EPYC).", "r²SCAN single point, 2 runs (6 atoms): 7 s (72 k-points) and 24 s (630 k-points) on 4 vCPUs (AMD EPYC).", "r²SCAN single point with band energies (6 atoms, 280 k-points, bands at 420 k-points): 11 s on 16 vCPUs (AMD EPYC).", "Together these used 64 vCPU-minutes."]}}